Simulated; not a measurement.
{"series": "Capture at the levels of v_O in α-quartz SiO₂", "what_changes": "the charge", "about": "These values are gathered from the members' own records, and the series may have further members that aren't given here. A pair of members is compared in the methods that have both. The methods disagree on it if two put it in opposite orders, each by more than any stated margin, and it's otherwise too close to tell if one is within that margin. Signs are counted likewise. A percentage is null where the mean size is within the margin. Agreement between methods doesn't show that they're right.", "quantities": [{"quantity": "the level above the valence band, in eV", "methods_and_checks": ["DFT, in supercells of 120 to 224 sites, with the screened hybrid HSE06, r²SCAN with 1/ε∞ of exact exchange (DD-r²SCAN), the middle-range hybrid HISS and plain r²SCAN. Each has its own band edges and its own curves, along the line between the two charges' minima. A small v is a vacancy. HSE06's levels passed their lab check, missing 55 measured ones, mostly in Si, Ge and GaN, by 0.13 eV on average (10% of the gap), while HISS's and r²SCAN's failed it. HSE06's differences within a host missed by 0.14 eV, nearly their own mean size, its only three in oxides were about 0.4 eV too shallow, and no gate oxide or silicon nitride was checked."], "members": [{"member": "(+2/+1)", "note": "+1 is never the stable charge. Its own record has further notes.", "HSE06": 3.29, "DD-r²SCAN": 4.93, "HISS": 4.01, "r²SCAN": 2.34}, {"member": "(0/-1)", "note": "Its own record has further notes. It's outside the gap in r²SCAN.", "HSE06": 7.75, "DD-r²SCAN": 9.59, "HISS": 8.64, "r²SCAN": 6.78}], "agreement": {"margin": 0.03, "all methods": {"on_each_member's_sign": {"disagree": 0}, "on_each_pair's_order": {"disagree": 0}}, "DD-r²SCAN against HSE06": {"on_each_member's_sign": {"disagree": 0}, "on_each_pair's_order": {"disagree": 0}, "mean_difference": 1.74, "mean_absolute_difference_as_percent_of_the_mean_size": 31.5, "mean_absolute_difference_in_changes_between_members_as_percent_of_their_mean_size": 4.5}, "HISS against HSE06": {"on_each_member's_sign": {"disagree": 0}, "on_each_pair's_order": {"disagree": 0}, "mean_difference": 0.805, "mean_absolute_difference_as_percent_of_the_mean_size": 14.6, "mean_absolute_difference_in_changes_between_members_as_percent_of_their_mean_size": 3.8}, "r²SCAN against HSE06": {"on_each_member's_sign": {"disagree": 0}, "on_each_pair's_order": {"disagree": 0}, "mean_difference": -0.96, "mean_absolute_difference_as_percent_of_the_mean_size": 17.4, "mean_absolute_difference_in_changes_between_members_as_percent_of_their_mean_size": 0.4}}}, {"quantity": "the mean of the two charges' relaxation energies, in eV", "methods_and_checks": ["DFT, in supercells of 120 to 224 sites, with the screened hybrid HSE06, r²SCAN with 1/ε∞ of exact exchange (DD-r²SCAN), the middle-range hybrid HISS and plain r²SCAN. Each has its own band edges and its own curves, along the line between the two charges' minima. A small v is a vacancy. These missed their lab check: 20 in HSE06, mostly in GaN, were too large by 0.17 eV on average (53% of their mean), as an offset and not a factor, though changes within a host were good to 28%."], "members": [{"member": "(+2/+1)", "note": "+1 is never the stable charge. Its own record has further notes.", "HSE06": 2.55, "DD-r²SCAN": 2.74, "HISS": 2.74, "r²SCAN": 2.46}, {"member": "(0/-1)", "note": "Its own record has further notes. HSE06's, DD-r²SCAN's, HISS's and r²SCAN's rest on an extended curve.", "DD-r²SCAN": 2.01, "HISS": 1.94}]}, {"quantity": "the classical barrier to capturing an electron, in eV, where the level is in the gap and the curves give one under 2.5", "methods_and_checks": ["DFT, in supercells of 120 to 224 sites, with the screened hybrid HSE06, r²SCAN with 1/ε∞ of exact exchange (DD-r²SCAN), the middle-range hybrid HISS and plain r²SCAN. Each has its own band edges and its own curves, along the line between the two charges' minima. A small v is a vacancy. These missed their lab check: half of 16 in HSE06 were 0.12 to 2.3 eV where the measured activation energy is under 0.09, so a high one doesn't show that the real capture is slow."], "members": [{"member": "(+2/+1)", "note": "+1 is never the stable charge. Its own record has further notes. HSE06's is not found, as the level stops moving. HISS's rests on an extended curve."}, {"member": "(0/-1)", "note": "Its own record has further notes. HSE06's and DD-r²SCAN's rest on an extended curve."}]}]}